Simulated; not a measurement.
{"formula": "Li4BiNiO6", "space_group": "C2", "property": "electric field gradients and quadrupole couplings", "method": {"name": "r²SCAN+U (U = 2.4 eV on Ni)", "program": "our DFT code", "known_error": "In our tests on 74 crystals, none a known magnet or with a U, 83 quadrupole couplings lay typically 10% from the measured ones, but small ones can be far off, and in four salts with nearly degenerate d orbitals Fe's Mössbauer splittings were mostly 1.6 to 3 times too large."}, "notes": ["The gradients are for atoms at rest. Vzz is the tensor's principal value of largest size. A coupling is the size of eQVzz/h, for the isotope's tabulated quadrupole moment Q (Stone, IAEA, INDC(NDS)-0833, 2021, and for Bi arXiv:2503.19488). A site's number counts its element's sites in the structure's order. The gradients are calculated with harder PAW data than usual, which can change the gradients at elements other than Bi by about a tenth.", "Spin–orbit coupling is left out, which can move the gradients at and beside Bi. In our tests it moved some heavy elements' by next to nothing, and Bi's in Bi₂Se₃ by over half.", "The gradient at Ni is less sure than the known error says. In our repeats of gradients over 0.3 × 10²¹ V/m² that passed our other checks, our DFT code's and VASP's sizes differed by over a quarter at 17 of 48 sites of Ni and 12 of 44 of Ir, against 4% of all others.", "The gradients are those of the magnetic state, whose order, uneven filling of the orbitals or slight distortion can give a site a gradient or an asymmetry that the structure's symmetry forbids. Where it makes a site's atoms differ, the largest is given. An NQR line leaves out the hyperfine field of that order, which would split it.", "The remaining notes are on the crystal's structure and ground state.", "In our tests on oxides, the gap in r²SCAN with a U missed measured ones by 0.5 eV on average, and was about as often too wide as too narrow.", "r²SCAN+U can choose the wrong magnetic order, or give one to a crystal that really has none."], "caution": "Some of these results are doubtful; see the notes after them.", "values": {"sites": {"Li1": {"Vzz_1e21_V_per_m2": 0.076, "asymmetry": 0.33, "isotope": "7Li", "quadrupole_coupling_size_MHz": 0.073, "highest_NQR_line_MHz": 0.037}, "Li2": {"Vzz_1e21_V_per_m2": 0.141, "asymmetry": 0.15, "isotope": "7Li", "quadrupole_coupling_size_MHz": 0.136, "highest_NQR_line_MHz": 0.068}, "Li3": {"Vzz_1e21_V_per_m2": -0.139, "asymmetry": 0.05, "isotope": "7Li", "quadrupole_coupling_size_MHz": 0.135, "highest_NQR_line_MHz": 0.067}, "Li4": {"Vzz_1e21_V_per_m2": -0.056, "asymmetry": 0.16, "isotope": "7Li", "quadrupole_coupling_size_MHz": 0.054, "highest_NQR_line_MHz": 0.027}, "Bi": {"Vzz_1e21_V_per_m2": -14.5, "asymmetry": 0.47, "Vzz_axis": "towards a neighbouring O", "isotope": "209Bi", "quadrupole_coupling_size_MHz": 148, "highest_NQR_line_MHz": 24.3}, "Ni": {"Vzz_1e21_V_per_m2": 8.07, "asymmetry": 0.06, "isotope": "61Ni", "quadrupole_coupling_size_MHz": 31.6, "highest_NQR_line_MHz": 15.8}, "O1": {"Vzz_1e21_V_per_m2": -9.68, "asymmetry": 0.63, "isotope": "17O", "quadrupole_coupling_size_MHz": 5.99, "highest_NQR_line_MHz": 1.69}, "O2": {"Vzz_1e21_V_per_m2": -7.62, "asymmetry": 0.94, "isotope": "17O", "quadrupole_coupling_size_MHz": 4.72, "highest_NQR_line_MHz": 1.26}, "O3": {"Vzz_1e21_V_per_m2": 8.05, "asymmetry": 0.98, "isotope": "17O", "quadrupole_coupling_size_MHz": 4.98, "highest_NQR_line_MHz": 1.32}}}, "structure": {"cell": {"a": 5.133, "b": 9.134, "c": 5.103, "beta": 107.76}, "sites": [["Li", "2a", 0, 0, 0], ["Li", "2a", 0, 0.3136, 0], ["Li", "2a", 0, 0.6878, 0], ["Li", "2b", 0, 0.1636, 0.5], ["Bi", "2b", 0, 0.4997, 0.5], ["Ni", "2b", 0, 0.8293, 0.5], ["O", "4c", 0.2313, 0.8321, 0.277], ["O", "4c", 0.2328, 0.6664, 0.7418], ["O", "4c", 0.2428, 0.9802, 0.7416]], "relaxed_in": "r²SCAN+U (U = 2.4 eV on Ni)", "starting_structure": "a calculated one from the Open Quantum Materials Database"}, "ground_state": {"method": "r²SCAN+U", "program": "our DFT code", "energy_above_hull_meV_per_atom": 6, "magnetic_order": "antiferromagnetic", "kind_of_order_is_decided_in_this_method": false}, "notes_on_the_results": {"notes": ["By Löwdin's projections, Bi's p orbital along the axis of Vzz holds 0.59 electrons, and the two across it 0.59 each on average. These counts move charge from anions to cations, so they compare only between sites with like neighbours, and to about 0.03 electron. In our tests an imbalance of under 0.2 electron followed the gradient poorly.", "Where the asymmetry is near 1, Vzz's sign and axis say little.", "The remaining notes are on the crystal's structure and ground state.", "The magnetic order is undecided, since the lowest states are too close to rank with confidence.", "The gap depends on the order: in r²SCAN+U and on the same k-points, another state, with a net moment of 1.0 μB per formula unit, has a gap that is 0.26 eV narrower.", "The electrons with a U may settle in several states, and this is the lowest that a search found in this cell."]}, "run_times": {"this_property": ["Our DFT code, r²SCAN+U single point with electric field gradients (24 atoms, 160 k-points, spin-polarised, 800 eV cutoff): 2.1 min on 16 vCPUs (Intel Xeon).", "Our DFT code, r²SCAN+U single point (24 atoms, 160 k-points, spin-polarised): 97 s on 16 vCPUs (Intel Xeon).", "Together these used 59 vCPU-minutes."]}}